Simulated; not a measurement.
{"formula": "C7H5MgNO5", "space_group": "P2_1/c", "property": "band gap under pressure", "method": {"name": "r²SCAN+rVV10, from cells of slightly less and more volume with the shape and atoms relaxed, at 0 K", "program": "dft", "known_error": "In our tests of r²SCAN on nine mostly stiff crystals without moments, the gap's dE/d ln V was on average 1.0 eV from the measured one and its dE/dP 7 meV per GPa, though a soft crystal's error per GPa can be many times that."}, "notes": ["The remaining notes are on the crystal's structure and ground state.", "The gap in r²SCAN+rVV10 is typically 20 to 30% too narrow, by our tests."], "caution": "Some of these results are doubtful; see the notes after them.", "values": {"gap_slope_with_pressure_meV_per_GPa": -15.9, "gap_slope_with_log_volume_eV": 0.43, "least_direct_gap_slope_with_log_volume_eV": 0.67, "hydrostatic_bulk_modulus_GPa": 26.8}, "structure": {"cell": {"a": 8.795, "b": 9.82, "c": 8.519, "beta": 97.01}, "sites": [["N", "4e", 0.1275, 0.0658, 0.2896], ["H", "4e", 0.0027, 0.2374, 0.589], ["H", "4e", -0.0037, 0.5309, 0.6069], ["H", "4e", 0.2512, 0.6821, 0.066], ["H", "4e", 0.4093, 0.7148, 0.7595], ["H", "4e", 0.4574, 0.6323, 0.9099], ["Mg", "4e", 0.3583, 0.0584, 0.2074], ["C", "4e", 0.005, 0.6818, 0.0211], ["C", "4e", 0.0067, 0.5326, 0.2898], ["C", "4e", 0.1285, 0.1414, 0.4208], ["C", "4e", 0.1448, 0.6505, 0.1071], ["C", "4e", 0.1466, 0.5772, 0.2471], ["C", "4e", 0.2848, 0.1808, 0.501], ["C", "4e", 0.292, 0.5532, 0.3558], ["O", "4e", 0.2767, 0.5138, 0.493], ["O", "4e", 0.2928, 0.2518, 0.1258], ["O", "4e", 0.3852, 0.6313, 0.8115], ["O", "4e", 0.3982, 0.1407, 0.435], ["O", "4e", 0.4154, 0.5799, 0.3023]], "relaxed_in": "r²SCAN+rVV10", "starting_structure": "a measured one from the Crystallography Open Database"}, "ground_state": {"method": "r²SCAN+rVV10", "program": "dft", "energy_above_hull_meV_per_atom": 166, "band_gap_eV": 3.37, "magnetic_order": "none"}, "notes_on_the_results": {"notes": ["With 2% less and more volume (steps of 0.02 in ln V), and the shape and atoms relaxed, the pressure changes by +0.58 and −0.49 GPa, which is a bulk modulus of 26.8 GPa. Each 1% of volume changes a by 0.10%, b by 0.74% and c by 0.19%, and the angles too.", "The r²SCAN+rVV10 gap changes by −8 meV when squeezed and by +9 meV when stretched, so dE/d ln V is 0.43 eV and dE/dP is −15.9 meV per GPa.", "The least direct gap changes by −14 meV when squeezed and by +13 meV when stretched, so its dE/d ln V is 0.67 eV and its dE/dP is −24.9 meV per GPa.", "A slope of under 1 eV in the volume is within the method's error, so even its sign is unsure."]}, "run_times": {"this_property": ["r²SCAN+rVV10 relaxation in a fixed cell, 9 runs (76 atoms, 60 k-points): from 53 s (5 steps) to 2.9 min (9 steps) on 16 vCPUs (Intel Xeon), summing to 16 min.", "r²SCAN+rVV10 single point with band energies, 3 runs (76 atoms, 16 k-points, bands at 58 k-points): 37 to 46 s each on 16 vCPUs (Intel Xeon), summing to 2.1 min.", "Together these used 4.8 vCPU-hours."]}}